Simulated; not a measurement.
{"series": "O in place of the As on the dangling bonds in a stack of Al₂O₃ on As-terminated In₀.₅Ga₀.₅As(001)", "what_changes": "the site", "about": "These values are gathered from the members' own records, and the series may have further members that aren't given here. A pair of members is compared in the methods that have both. The methods disagree on it if two put it in opposite orders, each by more than any stated margin, and it's otherwise too close to tell if one is within that margin. Signs are counted likewise. A percentage is null where the mean size is within the margin. Agreement between methods doesn't show that they're right.", "quantities": [{"quantity": "the energy that passivation takes up, in eV, with atoms exchanged with their elements and the Fermi level at mid-gap in In₀.₅Ga₀.₅As", "methods_and_checks": ["Plane-wave PAW DFT, with waves that fade out about a cutoff of 510 eV and end at 561, the one k-point (¼, ¼, ¼) and 0.01 eV of Gaussian smearing. The meta-GGA r²SCAN and the screened hybrid HSE06 each relaxed all the atoms, at a fixed lattice. The learned potential PET-MAD proposed the forms. Each defect is in its lowest held charge, and a group such as OH is whole unless a note says otherwise. A layer's band edges are calculated apart, in the same functional on a k-mesh, and lined up by the potential at its inner atoms. They are the bulk material's, and lack a thin layer's confinement, though a monolayer's are those of the lone sheet. A crystal's have r²SCAN's shift from spin–orbit coupling, which nothing else has, and a glass's lie in the tails of its bands. Against 10 measured activation energies of H₂'s reaction with dangling bonds and of the H's loss, with zero-point terms, HSE06 was 0.35 eV off on average (16% of their size). That missed our marks, but beat predicting no change between like cases. The others' mean misses were: HISS 0.36 eV (17%), r²SCAN 0.39 eV (18%). At the Si and Ge of a channel, its barriers counted from H₂ in the gas were on average 0.33 eV too low (21%), and its energies to free an H atom 0.48 eV too high (18%). Some of the measured barriers count from H₂ dissolved in the oxide, which could move that first error by 0.1 eV (6%) either way. Those are all in Si, SiGe, SiC or SiO₂, and no other material's, passivant's or step's energy was checked. r²SCAN's anharmonic X–H stretches were on average 2.6% from 12 measured ones, some of them on free surfaces. That failed our check, as it did no better between like cases than predicting no change. Against 10 measured levels of dangling bonds at Si and SiC under SiO₂, HSE06 was 0.58 eV off on average (28% of the gap). That failed our check, as it did no better between like cases than predicting no change. On Si its +1/0 levels were on average 0.31 eV too low (28%), and its 0/−1 levels 0.13 eV too high (12%). On SiC those of a C adatom over a second-layer C, which may not be the measured centre, were 2.01 eV too high (62%). Against 46 measured levels of main-group defects in bulk crystals, placed in the middle of such stacks' channels, HSE06 gave a value for 43, and was 0.13 eV off on average (7% of the gap). That missed our marks, but beat predicting no change between like cases. Against 24 measured levels of transition metals placed likewise, HSE06 was 0.18 eV off on average (13% of the gap). That passed our check. Against 9 measured levels in insulators, which are less surely assigned, HSE06 gave a value for 7, and was 0.54 eV off on average (8% of the insulator's calculated gap), mostly too low. That missed our marks, but beat predicting no change between like cases. Against 36 measured valence offsets at insulators, HSE06 was 0.73 eV off on average (36% of their size), mostly too low. That missed our marks, but beat predicting no change between like cases. HSE06's isotropic hyperfine couplings were a median of 22% from 9 measured ones. That missed our marks, but beat predicting no change between like cases. For Al₂O₃ on As-terminated In₀.₅Ga₀.₅As(001), the HSE06 barrier for holes from In₀.₅Ga₀.₅As into amorphous Al₂O₃, as a mean over its interfaces, is 1.17 eV (44%) over one laboratory's measurement. For Al₂O₃ on As-terminated In₀.₅Ga₀.₅As(001), the HSE06 barrier for electrons from the valence edge of In₀.₅Ga₀.₅As into amorphous Al₂O₃, as a mean over its interfaces, is 1.76 eV (52%) under the median of 2 laboratories' measurements. On Al₂O₃ on As-terminated In₀.₅Ga₀.₅As(001): Its faces' As was allowed to bond to the film's metal but not to O, which sets a large dipole. Seven As atoms there are threefold. In HSE06 the film's bands, and probably its defects' levels with them, lie 1.7 eV lower against the channel than on a cation-terminated (001) face, and the barrier for electrons is 1.1 eV in place of 2.8. Measured barriers are nearer the latter."], "members": [{"member": "a dangling bond on As, backed by one Al, one Ga and one In, at H106, 1.1 Å into the In₀.₅Ga₀.₅As from interface 1, the upper As-terminated (001) face of In₀.₅Ga₀.₅As under Al₂O₃", "note": "At mid-gap HSE06 has the charge +1 when bare, and 0 with the passivant.", "HSE06": -2.77, "HISS": -2.79, "r²SCAN": -2.97}, {"member": "a dangling bond on As, backed by one Al, one Ga and one In, at H107, 0.8 Å into the In₀.₅Ga₀.₅As from interface 2, the lower As-terminated (001) face of In₀.₅Ga₀.₅As under Al₂O₃", "note": "At mid-gap HSE06 has the charge +1 when bare, and 0 with the passivant. Bare: In HSE06's charge +1 every held start rebonded, so that the defect left the site at which it was made, or spread into the glass. A level to a charge that stayed includes that rearrangement, which needn't be undone when the carrier returns. ", "HSE06": -2.08, "HISS": -2.19, "r²SCAN": -2.32}, {"member": "a dangling bond on As, backed by one As, one Ga and one In, at H105, 0.9 Å into the In₀.₅Ga₀.₅As from interface 1, the upper As-terminated (001) face of In₀.₅Ga₀.₅As under Al₂O₃", "note": "At mid-gap HSE06 has the charge −1 when bare, and −2 with the passivant. Bare: In r²SCAN the search found a lower electronic state for charge +1, whose energy is given without a relaxation of its own. With the passivant: In HSE06's charge +2 every held start rebonded, so that the defect left the site at which it was made, or spread into the glass. A level to a charge that stayed includes that rearrangement, which needn't be undone when the carrier returns. With the passivant: In HSE06's charge −2 the stack has rebonded well beyond the defect, and an atom over 5 Å away has moved by over 1 Å. Its energy and levels include that rearrangement."}, {"member": "a dangling bond on As, backed by one As, one Ga and one In, at H108, 1.3 Å into the In₀.₅Ga₀.₅As from interface 2, the lower As-terminated (001) face of In₀.₅Ga₀.₅As under Al₂O₃", "note": "At mid-gap HSE06 has the charge −1 when bare, and −1 with the passivant. Bare: In HSE06's charge +1 every held start rebonded, so that the defect left the site at which it was made, or spread into the glass. A level to a charge that stayed includes that rearrangement, which needn't be undone when the carrier returns. With the passivant: In HSE06's charge +2 every held start rebonded, so that the defect left the site at which it was made, or spread into the glass. A level to a charge that stayed includes that rearrangement, which needn't be undone when the carrier returns. With the passivant: In charge 0 the atoms ended in different forms in HSE06 and r²SCAN, so part of their difference is one of structure.", "HSE06": -1.01, "HISS": -1.17, "r²SCAN": -1.19}]}, {"quantity": "the level 0/−2 with the passivant, in eV over the valence edge of In₀.₅Ga₀.₅As", "methods_and_checks": ["Plane-wave PAW DFT, with waves that fade out about a cutoff of 510 eV and end at 561, the one k-point (¼, ¼, ¼) and 0.01 eV of Gaussian smearing. The meta-GGA r²SCAN and the screened hybrid HSE06 each relaxed all the atoms, at a fixed lattice. The learned potential PET-MAD proposed the forms. Each defect is in its lowest held charge, and a group such as OH is whole unless a note says otherwise. A layer's band edges are calculated apart, in the same functional on a k-mesh, and lined up by the potential at its inner atoms. They are the bulk material's, and lack a thin layer's confinement, though a monolayer's are those of the lone sheet. A crystal's have r²SCAN's shift from spin–orbit coupling, which nothing else has, and a glass's lie in the tails of its bands. Against 10 measured activation energies of H₂'s reaction with dangling bonds and of the H's loss, with zero-point terms, HSE06 was 0.35 eV off on average (16% of their size). That missed our marks, but beat predicting no change between like cases. The others' mean misses were: HISS 0.36 eV (17%), r²SCAN 0.39 eV (18%). At the Si and Ge of a channel, its barriers counted from H₂ in the gas were on average 0.33 eV too low (21%), and its energies to free an H atom 0.48 eV too high (18%). Some of the measured barriers count from H₂ dissolved in the oxide, which could move that first error by 0.1 eV (6%) either way. Those are all in Si, SiGe, SiC or SiO₂, and no other material's, passivant's or step's energy was checked. r²SCAN's anharmonic X–H stretches were on average 2.6% from 12 measured ones, some of them on free surfaces. That failed our check, as it did no better between like cases than predicting no change. Against 10 measured levels of dangling bonds at Si and SiC under SiO₂, HSE06 was 0.58 eV off on average (28% of the gap). That failed our check, as it did no better between like cases than predicting no change. On Si its +1/0 levels were on average 0.31 eV too low (28%), and its 0/−1 levels 0.13 eV too high (12%). On SiC those of a C adatom over a second-layer C, which may not be the measured centre, were 2.01 eV too high (62%). Against 46 measured levels of main-group defects in bulk crystals, placed in the middle of such stacks' channels, HSE06 gave a value for 43, and was 0.13 eV off on average (7% of the gap). That missed our marks, but beat predicting no change between like cases. Against 24 measured levels of transition metals placed likewise, HSE06 was 0.18 eV off on average (13% of the gap). That passed our check. Against 9 measured levels in insulators, which are less surely assigned, HSE06 gave a value for 7, and was 0.54 eV off on average (8% of the insulator's calculated gap), mostly too low. That missed our marks, but beat predicting no change between like cases. Against 36 measured valence offsets at insulators, HSE06 was 0.73 eV off on average (36% of their size), mostly too low. That missed our marks, but beat predicting no change between like cases. HSE06's isotropic hyperfine couplings were a median of 22% from 9 measured ones. That missed our marks, but beat predicting no change between like cases. For Al₂O₃ on As-terminated In₀.₅Ga₀.₅As(001), the HSE06 barrier for holes from In₀.₅Ga₀.₅As into amorphous Al₂O₃, as a mean over its interfaces, is 1.17 eV (44%) over one laboratory's measurement. For Al₂O₃ on As-terminated In₀.₅Ga₀.₅As(001), the HSE06 barrier for electrons from the valence edge of In₀.₅Ga₀.₅As into amorphous Al₂O₃, as a mean over its interfaces, is 1.76 eV (52%) under the median of 2 laboratories' measurements. On Al₂O₃ on As-terminated In₀.₅Ga₀.₅As(001): Its faces' As was allowed to bond to the film's metal but not to O, which sets a large dipole. Seven As atoms there are threefold. In HSE06 the film's bands, and probably its defects' levels with them, lie 1.7 eV lower against the channel than on a cation-terminated (001) face, and the barrier for electrons is 1.1 eV in place of 2.8. Measured barriers are nearer the latter."], "members": [{"member": "a dangling bond on As, backed by one Al, one Ga and one In, at H107, 0.8 Å into the In₀.₅Ga₀.₅As from interface 2, the lower As-terminated (001) face of In₀.₅Ga₀.₅As under Al₂O₃", "note": "Bare: In HSE06's charge +1 every held start rebonded, so that the defect left the site at which it was made, or spread into the glass. A level to a charge that stayed includes that rearrangement, which needn't be undone when the carrier returns. ", "HSE06": 0.31, "HISS": 0.42, "TASK": 0.25, "r²SCAN": 0.1}, {"member": "a dangling bond on As, backed by one As, one Ga and one In, at H105, 0.9 Å into the In₀.₅Ga₀.₅As from interface 1, the upper As-terminated (001) face of In₀.₅Ga₀.₅As under Al₂O₃", "note": "Bare: In r²SCAN the search found a lower electronic state for charge +1, whose energy is given without a relaxation of its own. With the passivant: In HSE06's charge +2 every held start rebonded, so that the defect left the site at which it was made, or spread into the glass. A level to a charge that stayed includes that rearrangement, which needn't be undone when the carrier returns. With the passivant: In HSE06's charge −2 the stack has rebonded well beyond the defect, and an atom over 5 Å away has moved by over 1 Å. Its energy and levels include that rearrangement.", "TASK": -0.1, "r²SCAN": -0.06}]}, {"quantity": "the level 0/−1 with the passivant, in eV over the valence edge of In₀.₅Ga₀.₅As", "methods_and_checks": ["Plane-wave PAW DFT, with waves that fade out about a cutoff of 510 eV and end at 561, the one k-point (¼, ¼, ¼) and 0.01 eV of Gaussian smearing. The meta-GGA r²SCAN and the screened hybrid HSE06 each relaxed all the atoms, at a fixed lattice. The learned potential PET-MAD proposed the forms. Each defect is in its lowest held charge, and a group such as OH is whole unless a note says otherwise. A layer's band edges are calculated apart, in the same functional on a k-mesh, and lined up by the potential at its inner atoms. They are the bulk material's, and lack a thin layer's confinement, though a monolayer's are those of the lone sheet. A crystal's have r²SCAN's shift from spin–orbit coupling, which nothing else has, and a glass's lie in the tails of its bands. Against 10 measured activation energies of H₂'s reaction with dangling bonds and of the H's loss, with zero-point terms, HSE06 was 0.35 eV off on average (16% of their size). That missed our marks, but beat predicting no change between like cases. The others' mean misses were: HISS 0.36 eV (17%), r²SCAN 0.39 eV (18%). At the Si and Ge of a channel, its barriers counted from H₂ in the gas were on average 0.33 eV too low (21%), and its energies to free an H atom 0.48 eV too high (18%). Some of the measured barriers count from H₂ dissolved in the oxide, which could move that first error by 0.1 eV (6%) either way. Those are all in Si, SiGe, SiC or SiO₂, and no other material's, passivant's or step's energy was checked. r²SCAN's anharmonic X–H stretches were on average 2.6% from 12 measured ones, some of them on free surfaces. That failed our check, as it did no better between like cases than predicting no change. Against 10 measured levels of dangling bonds at Si and SiC under SiO₂, HSE06 was 0.58 eV off on average (28% of the gap). That failed our check, as it did no better between like cases than predicting no change. On Si its +1/0 levels were on average 0.31 eV too low (28%), and its 0/−1 levels 0.13 eV too high (12%). On SiC those of a C adatom over a second-layer C, which may not be the measured centre, were 2.01 eV too high (62%). Against 46 measured levels of main-group defects in bulk crystals, placed in the middle of such stacks' channels, HSE06 gave a value for 43, and was 0.13 eV off on average (7% of the gap). That missed our marks, but beat predicting no change between like cases. Against 24 measured levels of transition metals placed likewise, HSE06 was 0.18 eV off on average (13% of the gap). That passed our check. Against 9 measured levels in insulators, which are less surely assigned, HSE06 gave a value for 7, and was 0.54 eV off on average (8% of the insulator's calculated gap), mostly too low. That missed our marks, but beat predicting no change between like cases. Against 36 measured valence offsets at insulators, HSE06 was 0.73 eV off on average (36% of their size), mostly too low. That missed our marks, but beat predicting no change between like cases. HSE06's isotropic hyperfine couplings were a median of 22% from 9 measured ones. That missed our marks, but beat predicting no change between like cases. For Al₂O₃ on As-terminated In₀.₅Ga₀.₅As(001), the HSE06 barrier for holes from In₀.₅Ga₀.₅As into amorphous Al₂O₃, as a mean over its interfaces, is 1.17 eV (44%) over one laboratory's measurement. For Al₂O₃ on As-terminated In₀.₅Ga₀.₅As(001), the HSE06 barrier for electrons from the valence edge of In₀.₅Ga₀.₅As into amorphous Al₂O₃, as a mean over its interfaces, is 1.76 eV (52%) under the median of 2 laboratories' measurements. On Al₂O₃ on As-terminated In₀.₅Ga₀.₅As(001): Its faces' As was allowed to bond to the film's metal but not to O, which sets a large dipole. Seven As atoms there are threefold. In HSE06 the film's bands, and probably its defects' levels with them, lie 1.7 eV lower against the channel than on a cation-terminated (001) face, and the barrier for electrons is 1.1 eV in place of 2.8. Measured barriers are nearer the latter."], "members": [{"member": "a dangling bond on As, backed by one As, one Ga and one In, at H105, 0.9 Å into the In₀.₅Ga₀.₅As from interface 1, the upper As-terminated (001) face of In₀.₅Ga₀.₅As under Al₂O₃", "note": "In HSE06 these two charges are never the lowest together. Bare: In r²SCAN the search found a lower electronic state for charge +1, whose energy is given without a relaxation of its own. With the passivant: In HSE06's charge +2 every held start rebonded, so that the defect left the site at which it was made, or spread into the glass. A level to a charge that stayed includes that rearrangement, which needn't be undone when the carrier returns. With the passivant: In HSE06's charge −2 the stack has rebonded well beyond the defect, and an atom over 5 Å away has moved by over 1 Å. Its energy and levels include that rearrangement.", "HSE06": 0.47, "HISS": 0.58, "TASK": 0.07, "r²SCAN": 0.16}, {"member": "a dangling bond on As, backed by one As, one Ga and one In, at H108, 1.3 Å into the In₀.₅Ga₀.₅As from interface 2, the lower As-terminated (001) face of In₀.₅Ga₀.₅As under Al₂O₃", "note": "Bare: In HSE06's charge +1 every held start rebonded, so that the defect left the site at which it was made, or spread into the glass. A level to a charge that stayed includes that rearrangement, which needn't be undone when the carrier returns. With the passivant: In HSE06's charge +2 every held start rebonded, so that the defect left the site at which it was made, or spread into the glass. A level to a charge that stayed includes that rearrangement, which needn't be undone when the carrier returns. With the passivant: In charge 0 the atoms ended in different forms in HSE06 and r²SCAN, so part of their difference is one of structure.", "HSE06": 0.24, "HISS": 0.18, "TASK": -0.24, "r²SCAN": 0.0}], "agreement": {"margin": 0.05, "HISS against HSE06": {"on_each_member's_sign": {"agree": 2, "disagree": 0}, "on_each_pair's_order": {"agree": 1, "disagree": 0}, "mean_difference": 0.025, "mean_absolute_difference_as_percent_of_the_mean_size": 23.9, "mean_absolute_difference_in_changes_between_members_as_percent_of_their_mean_size": 73.9}, "TASK against HSE06": {"on_each_member's_sign": {"agree": 1, "disagree": 1}, "on_each_pair's_order": {"agree": 1, "disagree": 0}, "mean_difference": -0.44, "mean_absolute_difference_as_percent_of_the_mean_size": 123.9, "mean_absolute_difference_in_changes_between_members_as_percent_of_their_mean_size": 34.8}, "r²SCAN against HSE06": {"on_each_member's_sign": {"agree": 1, "disagree": 0, "too_close_to_tell": 1}, "on_each_pair's_order": {"agree": 1, "disagree": 0}, "mean_difference": -0.275, "mean_absolute_difference_as_percent_of_the_mean_size": 77.5, "mean_absolute_difference_in_changes_between_members_as_percent_of_their_mean_size": 30.4}}}, {"quantity": "the level −1/−2 with the passivant, in eV over the valence edge of In₀.₅Ga₀.₅As", "methods_and_checks": ["Plane-wave PAW DFT, with waves that fade out about a cutoff of 510 eV and end at 561, the one k-point (¼, ¼, ¼) and 0.01 eV of Gaussian smearing. The meta-GGA r²SCAN and the screened hybrid HSE06 each relaxed all the atoms, at a fixed lattice. The learned potential PET-MAD proposed the forms. Each defect is in its lowest held charge, and a group such as OH is whole unless a note says otherwise. A layer's band edges are calculated apart, in the same functional on a k-mesh, and lined up by the potential at its inner atoms. They are the bulk material's, and lack a thin layer's confinement, though a monolayer's are those of the lone sheet. A crystal's have r²SCAN's shift from spin–orbit coupling, which nothing else has, and a glass's lie in the tails of its bands. Against 10 measured activation energies of H₂'s reaction with dangling bonds and of the H's loss, with zero-point terms, HSE06 was 0.35 eV off on average (16% of their size). That missed our marks, but beat predicting no change between like cases. The others' mean misses were: HISS 0.36 eV (17%), r²SCAN 0.39 eV (18%). At the Si and Ge of a channel, its barriers counted from H₂ in the gas were on average 0.33 eV too low (21%), and its energies to free an H atom 0.48 eV too high (18%). Some of the measured barriers count from H₂ dissolved in the oxide, which could move that first error by 0.1 eV (6%) either way. Those are all in Si, SiGe, SiC or SiO₂, and no other material's, passivant's or step's energy was checked. r²SCAN's anharmonic X–H stretches were on average 2.6% from 12 measured ones, some of them on free surfaces. That failed our check, as it did no better between like cases than predicting no change. Against 10 measured levels of dangling bonds at Si and SiC under SiO₂, HSE06 was 0.58 eV off on average (28% of the gap). That failed our check, as it did no better between like cases than predicting no change. On Si its +1/0 levels were on average 0.31 eV too low (28%), and its 0/−1 levels 0.13 eV too high (12%). On SiC those of a C adatom over a second-layer C, which may not be the measured centre, were 2.01 eV too high (62%). Against 46 measured levels of main-group defects in bulk crystals, placed in the middle of such stacks' channels, HSE06 gave a value for 43, and was 0.13 eV off on average (7% of the gap). That missed our marks, but beat predicting no change between like cases. Against 24 measured levels of transition metals placed likewise, HSE06 was 0.18 eV off on average (13% of the gap). That passed our check. Against 9 measured levels in insulators, which are less surely assigned, HSE06 gave a value for 7, and was 0.54 eV off on average (8% of the insulator's calculated gap), mostly too low. That missed our marks, but beat predicting no change between like cases. Against 36 measured valence offsets at insulators, HSE06 was 0.73 eV off on average (36% of their size), mostly too low. That missed our marks, but beat predicting no change between like cases. HSE06's isotropic hyperfine couplings were a median of 22% from 9 measured ones. That missed our marks, but beat predicting no change between like cases. For Al₂O₃ on As-terminated In₀.₅Ga₀.₅As(001), the HSE06 barrier for holes from In₀.₅Ga₀.₅As into amorphous Al₂O₃, as a mean over its interfaces, is 1.17 eV (44%) over one laboratory's measurement. For Al₂O₃ on As-terminated In₀.₅Ga₀.₅As(001), the HSE06 barrier for electrons from the valence edge of In₀.₅Ga₀.₅As into amorphous Al₂O₃, as a mean over its interfaces, is 1.76 eV (52%) under the median of 2 laboratories' measurements. On Al₂O₃ on As-terminated In₀.₅Ga₀.₅As(001): Its faces' As was allowed to bond to the film's metal but not to O, which sets a large dipole. Seven As atoms there are threefold. In HSE06 the film's bands, and probably its defects' levels with them, lie 1.7 eV lower against the channel than on a cation-terminated (001) face, and the barrier for electrons is 1.1 eV in place of 2.8. Measured barriers are nearer the latter."], "members": [{"member": "a dangling bond on As, backed by one As, one Ga and one In, at H105, 0.9 Å into the In₀.₅Ga₀.₅As from interface 1, the upper As-terminated (001) face of In₀.₅Ga₀.₅As under Al₂O₃", "note": "In HSE06 these two charges are never the lowest together. Bare: In r²SCAN the search found a lower electronic state for charge +1, whose energy is given without a relaxation of its own. With the passivant: In HSE06's charge +2 every held start rebonded, so that the defect left the site at which it was made, or spread into the glass. A level to a charge that stayed includes that rearrangement, which needn't be undone when the carrier returns. With the passivant: In HSE06's charge −2 the stack has rebonded well beyond the defect, and an atom over 5 Å away has moved by over 1 Å. Its energy and levels include that rearrangement.", "HSE06": -0.09, "HISS": 0.08}, {"member": "a dangling bond on As, backed by one As, one Ga and one In, at H108, 1.3 Å into the In₀.₅Ga₀.₅As from interface 2, the lower As-terminated (001) face of In₀.₅Ga₀.₅As under Al₂O₃", "note": "Bare: In HSE06's charge +1 every held start rebonded, so that the defect left the site at which it was made, or spread into the glass. A level to a charge that stayed includes that rearrangement, which needn't be undone when the carrier returns. With the passivant: In HSE06's charge +2 every held start rebonded, so that the defect left the site at which it was made, or spread into the glass. A level to a charge that stayed includes that rearrangement, which needn't be undone when the carrier returns. With the passivant: In charge 0 the atoms ended in different forms in HSE06 and r²SCAN, so part of their difference is one of structure."}]}]}